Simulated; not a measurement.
{"formula": "K2AgP", "space_group": "Cmcm", "property": "effective masses", "method": {"name": "r²SCAN+rVV10 without spin–orbit coupling or phonons, as the bare bands' conductivity masses, averaged over each edge's carriers at 300 K", "program": "The DFT code and BoltzTraP2 26.3.1", "known_error": "We have no test on bands as narrow as its holes', whose masses depend strongly on the functional, and whose real carriers often hop as small polarons, while in our tests the electrons' masses of 12 semiconductors were 8% off HSE06's."}, "notes": ["A carrier's mass is the harmonic mean over directions.", "The distance to the next band is the least at one k-point, among the states within 0.1 eV of the edge.", "Coordinates of k are in the reciprocal axes of the conventional cell.", "The remaining notes are on the crystal's structure and ground state.", "The gap in r²SCAN+rVV10 is typically 20 to 30% too narrow, by our tests."], "structure": {"cell": {"a": 9.729, "b": 7.679, "c": 5.873}, "sites": [["K", "8g", 0.1704, 0.3605, 0.25], ["Ag", "4a", 0, 0, 0], ["P", "4c", 0, 0.7458, 0.25]], "relaxed_in": "r²SCAN+rVV10", "starting_structure": "a measured one from the Crystallography Open Database"}, "values": {"electron_mass_mₑ": 0.39, "electron_masses_by_direction_mₑ": {"along c": 0.19, "along a": 0.72, "along b": 0.96}, "electron_density_of_states_mass_mₑ": 0.5, "effective_density_of_conduction_states_at_300_K_per_cm3": 8.8e+18, "conduction_bottom_at": "Γ", "distance_to_the_next_conduction_band_eV": 0.4, "hole_mass_mₑ": 3.1, "hole_masses_by_direction_mₑ": {"along c": 2.5, "along b": 2.7, "along a": 5.5}, "hole_density_of_states_mass_mₑ": 3.1, "effective_density_of_valence_states_at_300_K_per_cm3": 1.4e+20, "valence_top_at": "zone-boundary point k = (1, 0, 0)", "distance_to_the_next_valence_band_eV": 0.24}, "ground_state": {"method": "r²SCAN+rVV10", "program": "dft", "energy_above_hull_meV_per_atom": 0, "magnetic_order": "none"}, "run_times": {"this_property": ["r²SCAN+rVV10 single point with band energies (8 atoms, 48 k-points, bands at 48 k-points): 9 s on 4 vCPUs (AMD EPYC).", "r²SCAN+rVV10 single point with band energies, 5 runs (8 atoms, 48 k-points): from 5 s (bands at 320 k-points) to 8 s (bands at 289 k-points) on 16 vCPUs (AMD EPYC), summing to 32 s.", "BoltzTraP2, band interpolation and Boltzmann transport (8 atoms, 6 bands, 801 irreducible k-points): 27 s on 4 vCPUs (AMD EPYC).", "Together these used 11 vCPU-minutes."]}}